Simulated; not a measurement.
{"pair": "F–Nb", "atomic_numbers": [9, 41], "series": ["Short-range repulsion between F and another atom", "Short-range repulsion between Nb and another atom"], "about": "The energy of two neutral atoms as they're pushed together, over that of the separate atoms in the same method. It sets how an ion scatters and slows in plasma etching, sputtering and implantation. Each value is that of the lowest electronic state found with the nuclei at rest. A real collision can be too fast to stay in that state, and can eject electrons, and in a solid the neighbours change the last few eV.", "method": "All-electron calculations in PySCF, spin-unrestricted, with scalar relativity (spin-free X2C), Gaussian nuclei, density fitting and no spin–orbit coupling. The basis is Dyall's uncontracted all-electron triple-zeta one, to which we added even-tempered diffuse functions, and d and f functions in its gaps. It has no counterpoise correction. Of the functionals, r²SCAN is the main one, and only ωB97M-V has a term for dispersion.", "search": "At each distance r²SCAN searched the spins and the numbers of filled σ, π, δ and φ orbitals, in the like double-zeta basis, with real orbitals and the symmetry C2v. It moved one electron at a time, tried the neighbouring distances' configurations and orbitals, and tried opposite spins on the two atoms. The other methods ranked up to twelve of its configurations within 2 eV of its lowest, in that basis. Its own lowest few and each of theirs were then run in the triple-zeta basis, where each method gives its lowest. They all start from r²SCAN's orbitals, so they can miss a state that it puts higher or lacks, as where Hartree–Fock would part the two spins further, or slide into another of the same symmetry. No solution's stability was tested, so one may be a saddle point, and too high. For each free atom, up to eight within 2 eV were run in every method. A d-block atom was also run from every high-spin filling of its s and d orbitals, and of their hybrids. Under about 100 eV, Hartree–Fock then made a like search of its own for the pair, and gives the lower of its two results. MP2 and CCSD(T) weren't run on that search's states.", "correlated_methods": "CCSD(T) is unrestricted MP2 in the triple-zeta basis, plus the difference between CCSD(T) and MP2 in the double-zeta one, without its highest empty orbitals. For the pair it's the lowest over the configurations that are lowest in r²SCAN, ωB97M-V or MP2. A run with an amplitude over 0.6 has broken down, and isn't counted, for the pair or for an atom. CCSD(T) also needs the same Hartree–Fock determinant in both bases. So under 100 eV it isn't given where a jump in the difference between their MP2 correlation energies suggests otherwise, as at about 0.2% of points. MP2 and CCSD(T) correlate the outer 30 of the 50 electrons, and are given only at distances where a gap still lies between those and the rest. In MP2 tests of four heavy pairs that freeze shallow shells, that raised the repulsion by up to 4% at 20 to 110 eV, and by up to 16% at a few eV.", "formulas": "ZBL, Kr–C and Molière aren't calculations of this pair. They're the general screened Coulomb formulas that simulators of sputtering and implantation use, with the last two on Firsov's screening length, as in SDTrimSP's manual (Mutzke et al., report IPP 2019-02).", "numerical_checks": "A sample of 89 pairs was searched again, about twice as widely. Atoms with open d shells are the hardest to search, and there is one such atom in 39 of those pairs, and two in 14. Of the sample's 1845 distances, the second search was over 0.05 eV lower at 5 (at worst by 0.08 eV, for Mg–La at 2.2 Å, or 4% of its energy of 2.11 eV), and the first at 4 (at worst by 0.12 eV, for Br–Zr at 2 Å, or 7.1% of its energy of -1.67 eV). At 24 test geometries of 12 pairs, a much finer grid, exact integrals on the same density, and dropping fewer nearly dependent functions each moved r²SCAN's repulsion by at most 0.004 eV, and at most 0.7%.", "lab_check": "This sort of pair hasn't been checked against measurements, which we have only for pairs of noble gases. Pairs of noble gases missed our check against 26 curves of 14 pairs, which were fitted to the scattering of fast beams between 1954 and 1974, and mostly come from one review (Leonas, Sov. Phys. Usp. 15, 266 (1973)). At the middles of those curves, from 0.4 to 78 eV, r²SCAN's closest approach is off by a mean 5.4% (the mark was 5%, the signed mean is +3.7% and the worst 13%), CCSD(T)'s by 5.4% and the ZBL formula's by 9.7%. In its changes between pairs, of a mean 0.61 Å, r²SCAN is off by 21% (the mark was a third), with the right sign in 219 of the 222 over 0.1 Å.", "doubts": ["Some of these results are doubtful; see the notes after them."], "free_atoms_in_r²SCAN": {"F": {"spin": 1, "highest_filled_level_eV": -10.77}, "Nb": {"spin": 5, "highest_filled_level_eV": -3.63}}, "energies_eV": [{"distance_Å": 0.2, "r²SCAN": 7072.6, "LDA": 7059.6, "PBE0": 7071.0, "ωB97M-V": 7073.3, "Hartree–Fock": 7083.7, "ZBL": 6990.3, "Kr–C": 6971.8, "Molière": 6747.1}, {"distance_Å": 0.25, "r²SCAN": 4433.8, "LDA": 4423.2, "PBE0": 4432.5, "ωB97M-V": 4434.3, "Hartree–Fock": 4442.8, "ZBL": 4354.9, "Kr–C": 4386.6, "Molière": 4320.0}, {"distance_Å": 0.3, "r²SCAN": 2895.2, "LDA": 2886.1, "PBE0": 2893.8, "ωB97M-V": 2895.1, "Hartree–Fock": 2901.8, "MP2": 2895.6, "CCSD(T)": 2896.6, "ZBL": 2868.4, "Kr–C": 2919.6, "Molière": 2951.8}, {"distance_Å": 0.35, "r²SCAN": 1967.0, "LDA": 1958.8, "PBE0": 1965.7, "ωB97M-V": 1966.8, "Hartree–Fock": 1972.5, "MP2": 1966.7, "CCSD(T)": 1967.5, "ZBL": 1968.7, "Kr–C": 2021.8, "Molière": 2111.6}, {"distance_Å": 0.4, "r²SCAN": 1388.0, "LDA": 1380.6, "PBE0": 1387.0, "ωB97M-V": 1387.9, "Hartree–Fock": 1393.2, "MP2": 1387.6, "CCSD(T)": 1388.4, "ZBL": 1395.4, "Kr–C": 1442.6, "Molière": 1561.4}, {"distance_Å": 0.45, "r²SCAN": 1012.0, "LDA": 1005.1, "PBE0": 1011.0, "ωB97M-V": 1011.9, "Hartree–Fock": 1017.1, "MP2": 1011.5, "CCSD(T)": 1012.3, "ZBL": 1015.1, "Kr–C": 1054.0, "Molière": 1183.0}, {"distance_Å": 0.5, "r²SCAN": 754.3, "LDA": 748.1, "PBE0": 753.5, "ωB97M-V": 754.3, "Hartree–Fock": 759.5, "MP2": 753.9, "CCSD(T)": 754.7, "ZBL": 754.4, "Kr–C": 785.4, "Molière": 912.8}, {"distance_Å": 0.6, "r²SCAN": 424.7, "LDA": 419.7, "PBE0": 424.0, "ωB97M-V": 424.6, "Hartree–Fock": 429.3, "MP2": 423.7, "CCSD(T)": 424.6, "ZBL": 438.4, "Kr–C": 457.2, "Molière": 564.9}, {"distance_Å": 0.7, "r²SCAN": 237.0, "LDA": 233.0, "PBE0": 236.4, "ωB97M-V": 236.7, "Hartree–Fock": 239.6, "MP2": 235.9, "CCSD(T)": 236.6, "ZBL": 268.3, "Kr–C": 279.7, "Molière": 362.1}, {"distance_Å": 0.8, "r²SCAN": 133.7, "LDA": 130.6, "PBE0": 133.2, "ωB97M-V": 133.6, "Hartree–Fock": 136.1, "MP2": 133.1, "CCSD(T)": 133.4, "ZBL": 170.7, "Kr–C": 177.8, "Molière": 237.7}, {"distance_Å": 0.9, "r²SCAN": 77.25, "LDA": 74.5, "PBE0": 76.81, "ωB97M-V": 77.02, "Hartree–Fock": 79.43, "MP2": 76.65, "CCSD(T)": 76.99, "ZBL": 111.8, "Kr–C": 116.5, "Molière": 158.7}, {"distance_Å": 1.0, "r²SCAN": 45.24, "LDA": 42.67, "PBE0": 44.85, "ωB97M-V": 44.77, "Hartree–Fock": 47.3, "MP2": 44.53, "CCSD(T)": 44.74, "ZBL": 75.01, "Kr–C": 78.06, "Molière": 107.3}, {"distance_Å": 1.1, "r²SCAN": 25.79, "LDA": 23.19, "PBE0": 25.38, "ωB97M-V": 25.17, "Hartree–Fock": 28.17, "MP2": 24.93, "CCSD(T)": 25.19, "ZBL": 51.34, "Kr–C": 53.29, "Molière": 73.33}, {"distance_Å": 1.2, "r²SCAN": 13.44, "LDA": 10.94, "PBE0": 13.12, "ωB97M-V": 12.84, "Hartree–Fock": 16.02, "MP2": 12.58, "CCSD(T)": 12.86, "ZBL": 35.75, "Kr–C": 36.91, "Molière": 50.53}, {"distance_Å": 1.3, "r²SCAN": 5.634, "LDA": 3.197, "PBE0": 5.317, "ωB97M-V": 4.975, "Hartree–Fock": 8.196, "MP2": 4.718, "CCSD(T)": 4.958, "ZBL": 25.28, "Kr–C": 25.86, "Molière": 35.07}, {"distance_Å": 1.4, "r²SCAN": 0.708, "LDA": -1.57, "PBE0": 0.467, "ωB97M-V": 0.06, "Hartree–Fock": 3.199, "MP2": -0.137, "CCSD(T)": -0.001, "ZBL": 18.13, "Kr–C": 18.28, "Molière": 24.48}, {"distance_Å": 1.5, "r²SCAN": -2.371, "LDA": -4.343, "PBE0": -2.403, "ωB97M-V": -2.865, "Hartree–Fock": -0.079, "MP2": -2.973, "CCSD(T)": -2.964, "ZBL": 13.17, "Kr–C": 13.02, "Molière": 17.18}, {"distance_Å": 1.6, "r²SCAN": -4.308, "LDA": -5.8, "PBE0": -4.211, "ωB97M-V": -4.468, "Hartree–Fock": -2.116, "MP2": -4.58, "CCSD(T)": -4.591, "ZBL": 9.684, "Kr–C": 9.331, "Molière": 12.11}], "closest_approach": {"about": "The turning point of a head-on collision with that energy in the centre-of-mass frame, by interpolating each method's energies.", "values": [{"energy_eV": 1, "distance_Å": {"r²SCAN": 1.393, "LDA": 1.34, "PBE0": 1.386, "ωB97M-V": 1.376, "Hartree–Fock": 1.462, "MP2": 1.371, "CCSD(T)": 1.375, "ZBL": 2.46, "Kr–C": 2.303, "Molière": 2.341}, "formulas'_errors_in_%_of_r²SCAN's_distance": {"ZBL": 76.7, "Kr–C": 65.4, "Molière": 68.1}, "of_the_methods_but_Hartree–Fock": {"spread_in_%_of_r²SCAN's_distance": 3.8, "against_ZBL": "all stop the atoms closer together"}}, {"energy_eV": 3, "distance_Å": {"r²SCAN": 1.348, "LDA": 1.303, "PBE0": 1.342, "ωB97M-V": 1.335, "Hartree–Fock": 1.405, "MP2": 1.33, "CCSD(T)": 1.334, "ZBL": 2.017, "Kr–C": 1.951, "Molière": 2.009}, "formulas'_errors_in_%_of_r²SCAN's_distance": {"ZBL": 49.7, "Kr–C": 44.8, "Molière": 49.1}, "of_the_methods_but_Hartree–Fock": {"spread_in_%_of_r²SCAN's_distance": 3.3, "against_ZBL": "all stop the atoms closer together"}}, {"energy_eV": 10, "distance_Å": {"r²SCAN": 1.239, "LDA": 1.21, "PBE0": 1.235, "ωB97M-V": 1.231, "Hartree–Fock": 1.273, "MP2": 1.228, "CCSD(T)": 1.231, "ZBL": 1.589, "Kr–C": 1.579, "Molière": 1.655}, "formulas'_errors_in_%_of_r²SCAN's_distance": {"ZBL": 28.3, "Kr–C": 27.5, "Molière": 33.6}, "of_the_methods_but_Hartree–Fock": {"spread_in_%_of_r²SCAN's_distance": 2.3, "against_ZBL": "all stop the atoms closer together"}}, {"energy_eV": 30, "distance_Å": {"r²SCAN": 1.074, "LDA": 1.059, "PBE0": 1.072, "ωB97M-V": 1.071, "Hartree–Fock": 1.088, "MP2": 1.069, "CCSD(T)": 1.071, "ZBL": 1.25, "Kr–C": 1.258, "Molière": 1.343}, "formulas'_errors_in_%_of_r²SCAN's_distance": {"ZBL": 16.4, "Kr–C": 17.1, "Molière": 25.1}, "of_the_methods_but_Hartree–Fock": {"spread_in_%_of_r²SCAN's_distance": 1.4, "against_ZBL": "all stop the atoms closer together"}}, {"energy_eV": 100, "distance_Å": {"r²SCAN": 0.853, "LDA": 0.847, "PBE0": 0.852, "ωB97M-V": 0.852, "Hartree–Fock": 0.857, "MP2": 0.851, "CCSD(T)": 0.852, "ZBL": 0.927, "Kr–C": 0.937, "Molière": 1.018}, "formulas'_errors_in_%_of_r²SCAN's_distance": {"ZBL": 8.8, "Kr–C": 10.0, "Molière": 19.5}, "of_the_methods_but_Hartree–Fock": {"spread_in_%_of_r²SCAN's_distance": 0.6, "against_ZBL": "all stop the atoms closer together"}}, {"energy_eV": 300, "distance_Å": {"r²SCAN": 0.659, "LDA": 0.657, "PBE0": 0.659, "ωB97M-V": 0.659, "Hartree–Fock": 0.661, "MP2": 0.659, "CCSD(T)": 0.659, "ZBL": 0.676, "Kr–C": 0.685, "Molière": 0.744}, "formulas'_errors_in_%_of_r²SCAN's_distance": {"ZBL": 2.6, "Kr–C": 3.9, "Molière": 12.8}, "of_the_methods_but_Hartree–Fock": {"spread_in_%_of_r²SCAN's_distance": 0.4, "against_ZBL": "all stop the atoms closer together"}}, {"energy_eV": 1000, "distance_Å": {"r²SCAN": 0.452, "LDA": 0.4508, "PBE0": 0.4518, "ωB97M-V": 0.4519, "Hartree–Fock": 0.4528, "MP2": 0.4519, "CCSD(T)": 0.452, "ZBL": 0.4525, "Kr–C": 0.4587, "Molière": 0.4821}, "formulas'_errors_in_%_of_r²SCAN's_distance": {"ZBL": 0.1, "Kr–C": 1.5, "Molière": 6.7}, "of_the_methods_but_Hartree–Fock": {"spread_in_%_of_r²SCAN's_distance": 0.3, "against_ZBL": "all stop the atoms closer together"}}, {"energy_eV": 3000, "distance_Å": {"r²SCAN": 0.2956, "LDA": 0.2952, "PBE0": 0.2956, "ωB97M-V": 0.2956, "Hartree–Fock": 0.2959, "ZBL": 0.2944, "Kr–C": 0.2965, "Molière": 0.2977}, "formulas'_errors_in_%_of_r²SCAN's_distance": {"ZBL": -0.4, "Kr–C": 0.3, "Molière": 0.7}, "of_the_methods_but_Hartree–Fock": {"spread_in_%_of_r²SCAN's_distance": 0.1, "against_ZBL": "all stop the atoms farther apart"}}]}, "momentum_transfer_cross_section": {"about": "The classical scattering integral of 1 − cos θ over the impact area, at that energy in the centre-of-mass frame, by our own quadrature. A calculated curve counts only where it's positive, so the pair's attraction is left out. The nuclear stopping is the energy that the moving atom loses to one at rest, integrated over the impact area, and so is that area times half its loss in a head-on collision. It's for the elements' mean masses, and leaves out electronic stopping.", "values": [{"energy_eV": 100, "area_Å²": {"r²SCAN": 2.69, "LDA": 2.65, "PBE0": 2.68, "ωB97M-V": 2.68, "Hartree–Fock": 2.72, "MP2": 2.68, "CCSD(T)": 2.68, "ZBL": 3.26, "Kr–C": 3.34, "Molière": 3.9}, "formulas'_errors_in_%_of_r²SCAN's_area": {"ZBL": 21.5, "Kr–C": 24.2, "Molière": 45.1}, "nuclear_stopping": {"F on Nb": {"energy_in_the_laboratory_eV": 120, "eV_Å²": {"r²SCAN": 91.2, "ZBL": 111.0}}, "Nb on F": {"energy_in_the_laboratory_eV": 589, "eV_Å²": {"r²SCAN": 446.0, "ZBL": 542.0}}}}, {"energy_eV": 300, "area_Å²": {"r²SCAN": 1.65, "LDA": 1.64, "PBE0": 1.65, "ωB97M-V": 1.65, "Hartree–Fock": 1.66, "MP2": 1.65, "CCSD(T)": 1.65, "ZBL": 1.8, "Kr–C": 1.85, "Molière": 2.19}, "formulas'_errors_in_%_of_r²SCAN's_area": {"ZBL": 9.4, "Kr–C": 12.2, "Molière": 33.1}, "nuclear_stopping": {"F on Nb": {"energy_in_the_laboratory_eV": 361, "eV_Å²": {"r²SCAN": 168.0, "ZBL": 184.0}}, "Nb on F": {"energy_in_the_laboratory_eV": 1767, "eV_Å²": {"r²SCAN": 821.0, "ZBL": 898.0}}}}, {"energy_eV": 1000, "area_Å²": {"r²SCAN": 0.845, "LDA": 0.841, "PBE0": 0.845, "ωB97M-V": 0.846, "Hartree–Fock": 0.849, "MP2": 0.845, "CCSD(T)": 0.846, "ZBL": 0.848, "Kr–C": 0.872, "Molière": 0.999}, "formulas'_errors_in_%_of_r²SCAN's_area": {"ZBL": 0.3, "Kr–C": 3.1, "Molière": 18.2}, "nuclear_stopping": {"F on Nb": {"energy_in_the_laboratory_eV": 1204, "eV_Å²": {"r²SCAN": 287.0, "ZBL": 288.0}}, "Nb on F": {"energy_in_the_laboratory_eV": 5890, "eV_Å²": {"r²SCAN": 1400.0, "ZBL": 1410.0}}}}, {"energy_eV": 3000, "area_Å²": {"r²SCAN": 0.384, "LDA": 0.382, "PBE0": 0.383, "ωB97M-V": 0.384, "Hartree–Fock": 0.384, "ZBL": 0.381, "Kr–C": 0.39, "Molière": 0.413}, "formulas'_errors_in_%_of_r²SCAN's_area": {"ZBL": -0.6, "Kr–C": 1.7, "Molière": 7.6}, "nuclear_stopping": {"F on Nb": {"energy_in_the_laboratory_eV": 3613, "eV_Å²": {"r²SCAN": 391.0, "ZBL": 388.0}}, "Nb on F": {"energy_in_the_laboratory_eV": 17671, "eV_Å²": {"r²SCAN": 1910.0, "ZBL": 1900.0}}}}]}, "electronic_states": {"about": "In r²SCAN. The screening is the energy as a share of the bare nuclei's repulsion. The spin is the excess of electrons with one spin over those with the other, or 2S. Where S² is well over S(S + 1), the determinant mixes several spin states, and its spin needn't be the true ground state's. Other methods' spins are given where their lowest configuration's differs. A dipole is positive if the second atom's end is. The next configuration's energy is over the lowest's, and is given only where one that was run lies within 1 eV. It has to differ in its numbers of σ, π, δ or φ electrons, or of doubly filled orbitals.", "values": [{"distance_Å": 0.2, "screening": 0.266, "electrons": "22 σ, 20 π, 8 δ", "spin": 0, "S²": 0.0, "highest_filled_level_eV": -5.22, "dipole_D": 2.21, "starts_tried": 4}, {"distance_Å": 0.25, "screening": 0.209, "electrons": "22 σ, 20 π, 8 δ", "spin": 0, "S²": 0.0, "highest_filled_level_eV": -5.42, "dipole_D": 2.55, "starts_tried": 5}, {"distance_Å": 0.3, "screening": 0.163, "electrons": "22 σ, 20 π, 8 δ", "spin": 0, "S²": 0.0, "highest_filled_level_eV": -5.62, "dipole_D": 2.93, "starts_tried": 5}, {"distance_Å": 0.35, "screening": 0.13, "electrons": "22 σ, 20 π, 8 δ", "spin": 0, "S²": 0.0, "highest_filled_level_eV": -5.55, "dipole_D": 3.18, "starts_tried": 5}, {"distance_Å": 0.4, "screening": 0.104, "electrons": "22 σ, 20 π, 8 δ", "spin": 0, "S²": 0.0, "highest_filled_level_eV": -5.24, "dipole_D": 3.23, "starts_tried": 5}, {"distance_Å": 0.45, "screening": 0.0857, "electrons": "22 σ, 20 π, 8 δ", "spin": 0, "S²": 0.0, "highest_filled_level_eV": -4.94, "dipole_D": 3.08, "starts_tried": 5}, {"distance_Å": 0.5, "screening": 0.071, "electrons": "22 σ, 20 π, 8 δ", "spin": 0, "S²": 0.0, "highest_filled_level_eV": -4.71, "dipole_D": 2.74, "starts_tried": 9}, {"distance_Å": 0.6, "screening": 0.048, "electrons": "22 σ, 20 π, 8 δ", "spin": 0, "S²": 0.0, "highest_filled_level_eV": -3.2, "dipole_D": 0.6, "starts_tried": 14}, {"distance_Å": 0.7, "screening": 0.0312, "electrons": "23 σ, 20 π, 7 δ", "spin": 2, "S²": 2.0, "highest_filled_level_eV": -3.08, "dipole_D": -1.95, "spin_in_other_methods": {"LDA": 0, "PBE0": 0, "ωB97M-V": 0, "MP2": 0, "CCSD(T)": 0}, "next_configuration_eV": 0.08, "starts_tried": 17}, {"distance_Å": 0.8, "screening": 0.0201, "electrons": "23 σ, 20 π, 7 δ", "spin": 2, "S²": 2.0, "highest_filled_level_eV": -3.17, "dipole_D": -2.69, "next_configuration_eV": 0.8, "starts_tried": 18}, {"distance_Å": 0.9, "screening": 0.0131, "electrons": "23 σ, 20 π, 7 δ", "spin": 2, "S²": 2.0, "highest_filled_level_eV": -2.89, "dipole_D": -3.18, "spin_in_other_methods": {"Hartree–Fock": 4}, "next_configuration_eV": 0.78, "starts_tried": 20}, {"distance_Å": 1.0, "screening": 0.00852, "electrons": "23 σ, 20 π, 7 δ", "spin": 2, "S²": 2.0, "highest_filled_level_eV": -2.51, "dipole_D": -2.98, "spin_in_other_methods": {"Hartree–Fock": 4}, "next_configuration_eV": 0.22, "starts_tried": 20}, {"distance_Å": 1.1, "screening": 0.00534, "electrons": "24 σ, 20 π, 6 δ", "spin": 0, "S²": 1.01, "highest_filled_level_eV": -3.84, "dipole_D": -3.27, "spin_in_other_methods": {"LDA": 2, "PBE0": 2, "ωB97M-V": 2, "Hartree–Fock": 2, "MP2": 2, "CCSD(T)": 2}, "next_configuration_eV": 0.29, "starts_tried": 19}, {"distance_Å": 1.2, "screening": 0.00304, "electrons": "24 σ, 20 π, 6 δ", "spin": 0, "S²": 1.01, "highest_filled_level_eV": -3.97, "dipole_D": -2.6, "spin_in_other_methods": {"LDA": 2, "PBE0": 2, "ωB97M-V": 2, "Hartree–Fock": 2, "MP2": 2, "CCSD(T)": 2}, "next_configuration_eV": 0.58, "starts_tried": 19}, {"distance_Å": 1.3, "screening": 0.00138, "electrons": "24 σ, 20 π, 6 δ", "spin": 2, "S²": 2.06, "highest_filled_level_eV": -3.7, "dipole_D": -2.09, "next_configuration_eV": 0.53, "starts_tried": 20}, {"distance_Å": 1.4, "screening": 0.000187, "electrons": "24 σ, 20 π, 6 δ", "spin": 2, "S²": 2.1, "highest_filled_level_eV": -3.8, "dipole_D": -1.52, "next_configuration_eV": 0.21, "starts_tried": 27}, {"distance_Å": 1.5, "screening": -0.000669, "electrons": "23 σ, 21 π, 6 δ", "spin": 4, "S²": 6.0, "highest_filled_level_eV": -2.95, "dipole_D": -0.51, "spin_in_other_methods": {"LDA": 2, "PBE0": 2, "ωB97M-V": 2, "MP2": 2, "CCSD(T)": 2}, "next_configuration_eV": 0.14, "starts_tried": 20}, {"distance_Å": 1.6, "screening": -0.0013, "electrons": "23 σ, 21 π, 6 δ", "spin": 4, "S²": 6.01, "highest_filled_level_eV": -3.29, "dipole_D": 0.4, "spin_in_other_methods": {"LDA": 2, "ωB97M-V": 2, "CCSD(T)": 2}, "next_configuration_eV": 0.45, "starts_tried": 16}]}, "convergence_with_the_basis": [{"distance_Å": 0.3, "r²SCAN_eV": {"double_zeta": 2909.0, "triple_zeta": 2895.2, "quadruple_zeta": 2893.8}, "triple_over_quadruple_in_%": 0.0}, {"distance_Å": 0.7, "r²SCAN_eV": {"double_zeta": 239.6, "triple_zeta": 237.0, "quadruple_zeta": 236.5}, "triple_over_quadruple_in_%": 0.2}, {"distance_Å": 1.1, "r²SCAN_eV": {"double_zeta": 26.2, "triple_zeta": 25.79, "quadruple_zeta": 25.64}, "triple_over_quadruple_in_%": 0.6}, {"distance_Å": 1.3, "r²SCAN_eV": {"double_zeta": 5.79, "triple_zeta": 5.634, "quadruple_zeta": 5.569}, "triple_over_quadruple_in_%": 1.2}], "against_VASP": {"about": "How close VASP's PAW files can come. These are other runs than those above: r²SCAN without spin and with Fermi smearing of 0.3 eV, for the pair and its atoms, so that both codes treat spin and occupations alike. The values are free energies. VASP had its PBE-made files, a cubic box of 11 Å and the stated cutoff. Its error is against PySCF with all electrons, and includes those of its frozen cores, its overlapping spheres, its cutoff and its box, and that of PySCF's basis. The box's reached 3.5% in tests with Cs, at 3 eV. VASP's error is given as a percentage only where the all-electron repulsion is over 3 eV. A null is a run that didn't converge or finish, as VASP's may not where its spheres overlap far.", "values": [{"distance_Å": 0.8, "all_electrons_eV": 131.1, "VASP_eV": {"F and Nb_pv at 400 eV": 213.9, "F and Nb_sv at 400 eV": 145.2, "F_h_GW and Nb_sv_GW at 900 eV": 137.1}, "error_in_%": {"F and Nb_pv at 400 eV": 63.2, "F and Nb_sv at 400 eV": 10.8, "F_h_GW and Nb_sv_GW at 900 eV": 4.6}}, {"distance_Å": 0.9, "all_electrons_eV": 74.73, "VASP_eV": {"F and Nb_pv at 400 eV": 134.5, "F and Nb_sv at 400 eV": 86.24, "F_h_GW and Nb_sv_GW at 900 eV": 76.98}, "error_in_%": {"F and Nb_pv at 400 eV": 80.0, "F and Nb_sv at 400 eV": 15.4, "F_h_GW and Nb_sv_GW at 900 eV": 3.0}}, {"distance_Å": 1.0, "all_electrons_eV": 42.68, "VASP_eV": {"F and Nb_pv at 400 eV": 81.12, "F and Nb_sv at 400 eV": 48.24, "F_h_GW and Nb_sv_GW at 900 eV": 43.74}, "error_in_%": {"F and Nb_pv at 400 eV": 90.1, "F and Nb_sv at 400 eV": 13.0, "F_h_GW and Nb_sv_GW at 900 eV": 2.5}}, {"distance_Å": 1.1, "all_electrons_eV": 23.38, "VASP_eV": {"F and Nb_pv at 400 eV": 46.11, "F and Nb_sv at 400 eV": 25.09, "F_h_GW and Nb_sv_GW at 900 eV": 23.85}, "error_in_%": {"F and Nb_pv at 400 eV": 97.2, "F and Nb_sv at 400 eV": 7.3, "F_h_GW and Nb_sv_GW at 900 eV": 2.0}}, {"distance_Å": 1.2, "all_electrons_eV": 11.19, "VASP_eV": {"F and Nb_pv at 400 eV": 23.71, "F and Nb_sv at 400 eV": 11.59, "F_h_GW and Nb_sv_GW at 900 eV": 11.34}, "error_in_%": {"F and Nb_pv at 400 eV": 111.9, "F and Nb_sv at 400 eV": 3.6, "F_h_GW and Nb_sv_GW at 900 eV": 1.4}}, {"distance_Å": 1.3, "all_electrons_eV": 3.397, "VASP_eV": {"F and Nb_pv at 400 eV": 9.743, "F and Nb_sv at 400 eV": 3.659, "F_h_GW and Nb_sv_GW at 900 eV": 3.423}, "error_in_%": {"F and Nb_pv at 400 eV": 186.8, "F and Nb_sv at 400 eV": 7.7, "F_h_GW and Nb_sv_GW at 900 eV": 0.8}}, {"distance_Å": 1.4, "all_electrons_eV": -1.48, "VASP_eV": {"F and Nb_pv at 400 eV": 1.464, "F and Nb_sv at 400 eV": -1.212, "F_h_GW and Nb_sv_GW at 900 eV": -1.49}}, {"distance_Å": 1.5, "all_electrons_eV": -4.395, "VASP_eV": {"F and Nb_pv at 400 eV": -3.084, "F and Nb_sv at 400 eV": -4.215, "F_h_GW and Nb_sv_GW at 900 eV": -4.407}}, {"distance_Å": 1.6, "all_electrons_eV": -6.018, "VASP_eV": {"F and Nb_pv at 400 eV": -5.383, "F and Nb_sv at 400 eV": -5.937, "F_h_GW and Nb_sv_GW at 900 eV": -6.022}}, {"distance_Å": 1.8, "all_electrons_eV": -7.082, "VASP_eV": {"F and Nb_pv at 400 eV": -6.847, "F and Nb_sv at 400 eV": -7.072, "F_h_GW and Nb_sv_GW at 900 eV": -7.084}}, {"distance_Å": 2.0, "all_electrons_eV": -6.796, "VASP_eV": {"F and Nb_pv at 400 eV": -6.699, "F and Nb_sv at 400 eV": -6.799, "F_h_GW and Nb_sv_GW at 900 eV": -6.796}}]}, "notes_on_the_results": {"doubts": ["At 1.6 Å a coupled-cluster amplitude is over 0.25, so one determinant describes the pair poorly, and MP2 and CCSD(T) are less sure there."]}, "run_times": ["a free atom's levels in PySCF, in r²SCAN and then Hartree–Fock, to choose its frozen core, 2 runs (1 atoms): 3 to 13 s each on 16 vCPUs (AMD EPYC).", "all-electron runs of a free atom in PySCF: a search of its configurations in r²SCAN, and then LDA, PBE0, ωB97M-V, Hartree–Fock, MP2 and CCSD(T), 2 runs (1 atoms): 6 to 364 s each on 16 vCPUs (AMD EPYC).", "all-electron runs of the pair at each distance in PySCF: a search of its configurations in r²SCAN, and then LDA, PBE0, ωB97M-V, Hartree–Fock, MP2 and CCSD(T) (2 atoms): 2,445 s on 32 vCPUs (Intel Xeon).", "a search of the pair's configurations, in all-electron Hartree–Fock in PySCF (2 atoms): 578 s on 16 vCPUs (AMD EPYC).", "all-electron runs of a free atom in PySCF, from each high-spin filling of its s and d orbitals: r²SCAN, LDA, PBE0, ωB97M-V, Hartree–Fock, MP2 and CCSD(T) (1 atoms): 454 s on 16 vCPUs (Intel Xeon).", "all-electron r²SCAN single points without spin in PySCF, of the pair and its atoms (2 atoms): 53 s on 16 vCPUs (AMD EPYC)."]}